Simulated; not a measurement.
{"formula": "PtIn6Ga2O8", "space_group": "Fm-3m", "property": "Seebeck coefficient against doping and temperature", "of": {"carriers": "electrons"}, "method": {"name": "Boltzmann equation at a constant relaxation time, on HSE06's bands with spin–orbit coupling, as our own script fitted them to its levels and r²SCAN's", "program": "The DFT code and BoltzTraP2 26.3.1", "known_error": "In our tests on 16 doped crystals with gaps under 1 eV in r²SCAN, it missed 66 measured coefficients by 20 μV/K in the median, and nine in ten by under 70."}, "notes": ["BoltzTraP2 interpolated the bands from 51 k-points that symmetry leaves distinct, and misses further points near the edges by about 1 meV.", "Each mass is that of one parabolic band with as many electrons and the same conductivity or Seebeck coefficient.", "While one sign of carrier conducts, the coefficient depends on how the relaxation time changes with energy, and not on its length. The second set of values has scattering in proportion to the density of states, which in doped crystals missed measurements by more, nearly always falling short, and sometimes had the wrong sign.", "The highest power factor is sought among the dopings of 10¹⁷ to 10²¹ per cm³ that give the coefficient the carriers' own sign, and leave the Fermi level within 0.5 eV of the gap.", "Doping only moves the Fermi level in the static crystal's bands, which is crude at 10²¹ per cm³. Phonon drag and polarons are left out, and whether the crystal can be so doped or so heated isn't calculated.", "The remaining notes are on the crystal's structure and ground state.", "The gap of an oxide of Zn, Cd, In or tetravalent Sn in r²SCAN is often half the real one.", "With spin–orbit coupling a gap in r²SCAN is usually too narrow, so it needn't be nearer the real one than the gap without."], "caution": "Some of these results are doubtful; see the notes after them.", "values": {"net_doping_per_cm3": [1e+18, 1e+19, 1e+20, 1e+21], "seebeck_coefficient_microvolt_per_K": {"300 K": [-262, -100, -27, null], "600 K": [-354, -172, -54, null], "900 K": [-412, -222, -80, null]}, "seebeck_coefficient_with_scattering_by_density_of_states_microvolt_per_K": {"300 K": [-214, -62, -11, null], "600 K": [-298, -121, -24, null], "900 K": [-352, -165, -38, null]}, "conductivity_over_relaxation_time_1e18_per_ohm_m_s": {"300 K": [0.16, 1.5, 12, null], "600 K": [0.15, 1.4, 12, null], "900 K": [0.14, 1.4, 11, null]}, "undoped_seebeck_coefficient_microvolt_per_K": {"900 K": -731}, "undoped_seebeck_coefficient_with_scattering_by_density_of_states_microvolt_per_K": {"900 K": -722}, "undoped_conductivity_over_relaxation_time_1e18_per_ohm_m_s": {"900 K": 0.0019}, "undoped_carriers_of_each_sign_per_cm3": {"900 K": 1.3e+16}, "fermi_level_above_the_conduction_band_bottom_eV": {"300 K": [-0.01, 0.09, 0.39, null], "600 K": [-0.08, 0.07, 0.38, null], "900 K": [-0.18, 0.02, 0.37, null]}, "conductivity_mass_in_electron_masses": {"300 K": [0.17, 0.18, 0.24, null], "600 K": [0.19, 0.19, 0.24, null], "900 K": [0.2, 0.21, 0.25, null]}, "seebeck_mass_in_electron_masses": {"300 K": [0.16, 0.17, 0.2, null], "600 K": [0.17, 0.17, 0.2, null], "900 K": [0.18, 0.18, 0.2, null]}, "highest_power_factor_over_relaxation_time_1e10_W_per_m_K2_s": {"300 K": 1.6, "600 K": 4.5, "900 K": 8.2}, "doping_at_that_power_factor_per_cm3": {"300 K": 5e+18, "600 K": 2e+19, "900 K": 4e+19}, "seebeck_coefficient_at_that_power_factor_microvolt_per_K": {"300 K": -138, "600 K": -127, "900 K": -132}, "gap_of_these_bands_eV": 1.47}, "structure": {"cell": {"a": 10.03}, "sites": [["Pt", "4a", 0, 0, 0], ["In", "24e", 0.2537, 0, 0], ["Ga", "8c", 0.25, 0.25, 0.25], ["O", "32f", 0.3587, 0.3587, 0.3587]], "relaxed_in": "r²SCAN", "starting_structure": "a calculated one from the Materials Project"}, "ground_state": {"method": "r²SCAN", "program": "dft", "energy_above_hull_meV_per_atom": 0, "magnetic_order": "none"}, "notes_on_the_results": {"notes": ["The bands are r²SCAN's, corrected by a fit to HSE06's own levels at 33 k-points. Near the edges the fit misses a point that is left out of it by about 1 meV, on average.", "The bands have a gap of 1.47 eV, against a gap of 0.88 eV in r²SCAN with spin–orbit coupling.", "Within 0.3 eV of their bottom, the conduction bands have minima at Γ (one valley).", "The undoped values hang on the gap, and the coefficient above all on the assumption that electrons and holes have the same relaxation time. At 900 K they hold only for a perfect crystal, since a real one's defects can outnumber so few carriers. At 900 K the coefficient can be tens of μV/K off, since the sums count no state over 18 kT from the Fermi level. At 300 and 600 K the gap is too wide for the sums to give them.", "A null Seebeck coefficient at one doping is where the Fermi level would lie over 0.5 eV beyond the gap, which wasn't calculated."]}, "run_times": {"this_property": ["r²SCAN+SOC single point with band energies, 7 runs (17 atoms, 4×4×4 k-mesh): from 8 s (bands at 2 k-points) to 19 s (bands at 52 k-points) on 16 vCPUs (AMD EPYC), summing to 86 s.", "Gaussian-process model of a hybrid's correction to the bands, 3 runs: 1 s each on 4 vCPUs (AMD EPYC), summing to 3 s.", "HSE06+SOC single point with band energies, 3 runs (17 atoms, 16 k-points, light settings): from 2.3 min (bands at 9 k-points) to 2.6 min (bands at 12 k-points) on 16 vCPUs (AMD EPYC), summing to 7.5 min.", "BoltzTraP2, band interpolation and Boltzmann transport (17 atoms, 4 bands, 51 irreducible k-points): 3 s on 4 vCPUs (AMD EPYC).", "BoltzTraP2, band interpolation and search for valleys (17 atoms, 4 bands, 51 irreducible k-points): 2 s on 4 vCPUs (AMD EPYC).", "Together these used 2.4 vCPU-hours."]}}